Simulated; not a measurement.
{"formula": "RbBi2", "space_group": "Fd-3m", "property": "relaxed structure and ground state", "method": {"name": "LDA", "program": "dft", "in_general": "The crystal is relaxed with density functional theory in a plane-wave PAW code, using LDA, the local density approximation, with spin. DFT starts from a learned potential's guess (PET-MAD or PET-OMat) where that lies near the starting structure, and from the starting structure too where the guess goes far. A few collinear magnetic orders are tried wherever a moment survives, and the relaxation keeps the starting symmetry unless such an order lowers it. All this is at 0 K, for perfectly ordered crystals, without zero-point energy, spin–orbit coupling, a Hubbard U or long-range dispersion forces.", "caveats": ["Its PAW files were made for PBE, and in tests two programs' LDA formation energies typically differed by 0.01 eV per atom, and by 0.02 in oxides."]}, "structure": {"origin_choice": 2, "cell": {"a": 9.376}, "sites": [["Rb", "8a", 0.125, 0.125, 0.125], ["Bi", "16d", 0.5, 0.5, 0.5]], "relaxed_in": "LDA", "starting_structure": "a calculated one from the Materials Project", "before_relaxation": {"space_group": "Fd-3m", "origin_choice": 2, "cell": {"a": 9.603}, "sites": [["Rb", "8a", 0.125, 0.125, 0.125], ["Bi", "16d", 0.5, 0.5, 0.5]]}}, "values": {"volume_Å3_per_atom": 34.34, "density_g_per_cm3": 8.11, "formation_energy_eV_per_atom": -0.359, "band_gap_eV": 0.0, "magnetic_order": "none"}, "notes_on_the_results": {"notes": ["Relaxed RbBi₂: space group Fd-3m, 6 atoms in the primitive cell, 34.34 Å³ per atom, 8.11 g/cm³", "Neighbours: Rb has 12 Bi at 3.89 Å and 4 Rb at 4.06 Å. Bi has 6 Bi at 3.31 Å and 6 Rb at 3.89 Å.", "Formation energy: −0.359 eV per atom, from bcc Rb (space group Im-3m) and rhombohedral Bi (space group R-3m).", "Magnetism: no moments survive from a start with parallel spins.", "Band gap (LDA): none, so it is a metal. The density of states at the Fermi level, averaged over about 0.1 eV, is 0.40 per eV per atom."]}, "run_times": {"this_calculation": ["LDA single point, 4 runs (6 atoms): from 4 s (432 k-points) to 5 s (4×4×4 k-mesh, spin-polarised) on 4 vCPUs (AMD EPYC), summing to 17 s.", "LDA relaxation (6 atoms, 6×6×6 k-mesh, 5 steps): 6 s on 4 vCPUs (AMD EPYC).", "LDA single point with band energies, 2 runs (6 atoms, bands at 45 k-points): 5 s (6×6×6 k-mesh) and 8 s (432 k-points) on 4 vCPUs (AMD EPYC).", "Together these used 2.4 vCPU-minutes."]}}